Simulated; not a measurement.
{"formula": "Ba3Au4Al2", "space_group": "C2/m", "property": "Mössbauer parameters", "of": {"nucleus": "197Au"}, "method": {"name": "r²SCAN", "program": "dft", "known_error": "Those of linear gold(I) were 11 to 38% too small, and those of square-planar gold(III) up to 1.9 mm/s off, most of all where the measured one is near zero."}, "notes": ["Spin–orbit coupling is left out, which can move the gradients at and beside Au. In our tests it moved some heavy elements' by next to nothing, and Bi's in Bi₂Se₃ by over half.", "Where the asymmetry is near 1, the signs and Vzz's axis say little.", "The line was fitted to shifts from −1.47 to +2.45 mm/s, so one outside that range may be further off."], "values": {"sites": {"Au1": {"isomer_shift_mm_per_s": null, "quadrupole_splitting_mm_per_s": -3.15, "Vzz_1e21_V_per_m2": -26.9, "asymmetry": 0.8, "Vzz_axis": "along b"}, "Au2": {"isomer_shift_mm_per_s": null, "quadrupole_splitting_mm_per_s": 3.82, "Vzz_1e21_V_per_m2": 31.7, "asymmetry": 0.93, "Vzz_axis": "at 83° to its shortest bond (to Al)"}}}, "structure": {"cell": {"a": 12.505, "b": 4.682, "c": 9.35, "beta": 112.97}, "sites": [["Ba", "2a", 0, 0, 0], ["Ba", "4i", 0.3821, 0, 0.3076], ["Au", "4i", 0.1284, 0, 0.4114], ["Au", "4i", 0.2807, 0, 0.9172], ["Al", "4i", 0.3234, 0, 0.66]], "relaxed_in": "r²SCAN", "starting_structure": "a calculated one from the Alexandria database"}, "ground_state": {"method": "r²SCAN", "program": "dft", "energy_above_hull_meV_per_atom": 37, "magnetic_order": "none"}, "notes_on_the_results": {"notes": ["The parameters are for atoms at rest. Velocities are for the γ ray of 77.3 keV. The splitting has the sign of eQVzz, for the ground level's tabulated quadrupole moment Q of +547 mb (Stone, IAEA, INDC(NDS)-0833, 2021). A site's number counts its element's sites in the structure's order.", "At Au1 the isomer shift comes out as +5.98 mm/s.", "At Au2 the isomer shift comes out as +6.36 mm/s.", "By Löwdin's projections in the DFT code, Au1's d orbitals hold 9.63 electrons, and dxy + dx²−y² − (dxz + dyz)/2 − dz² is +0.06, with z along the axis of Vzz; Au2's d orbitals hold 9.69 electrons, and dxy + dx²−y² − (dxz + dyz)/2 − dz² is −0.01, with z along the axis of Vzz. These counts move charge from anions to cations, so they compare only between sites with like neighbours, and to about 0.03 electron. A positive imbalance makes Vzz more positive, but uneven p orbitals, which aren't counted, often outweigh it.", "The isomer shift is against a source in Pt, from the density at the nucleus by a straight line that is fitted to the measured shifts of 12 sites. It misses those by nearly a fifth of their range, so the shift isn't given as a value."]}, "run_times": {"this_property": ["r²SCAN single point with electric field gradients (9 atoms, 1,728 k-points): 61 s on 16 vCPUs (Intel Xeon).", "r²SCAN single point with electric field gradients on a coarser k-mesh as a check (9 atoms, 810 k-points): 3.0 min on 4 vCPUs (Intel Xeon).", "r²SCAN single point (9 atoms, 432 k-points): 15 s on 16 vCPUs (AMD EPYC).", "Together these used 32 vCPU-minutes."]}}